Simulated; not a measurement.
{"property": "capture of carriers at a defect's level", "host": "β-Si₃N₄", "formula": "Si3N4", "space_group": "P6_3/m", "defect": "Nb on a site of Si", "symbol": "Nb_Si", "level": "(-2/-3)", "series": ["Capture at the levels of Nb_Si in β-Si₃N₄", "Capture at the (-2/-3) level of Nb_Si in β-Si₃N₄, alone and with a neighbouring defect", "Capture at the (-2/-3) level of defects on a site of Si in β-Si₃N₄", "Capture at the (-2/-3) level of Nb on a cation's site, in several hosts"], "method": "Every value is calculated by DFT, and not measured, in our plane-wave PAW DFT code. Each is under its method's name: the screened hybrid HSE06; DD-r²SCAN, which is r²SCAN with a share of 1/ε∞ = 0.248 of unscreened exact exchange; the middle-range hybrid HISS; or plain r²SCAN, whose gap is too narrow. The cell has 168 sites, on r²SCAN's lattice, with one mean-value k-point and smooth cutoffs centred on 480 eV (HSE06 and HISS) and 510 eV (DD-r²SCAN and r²SCAN). Each charge's start came from a search of many sites, shapes and spins in r²SCAN and HSE06. HSE06 relaxed those starts. To find two states that a downhill path joins, one charge's structure is then given the other charge and relaxed. Each method relaxed both states at those spins, and followed each along the line through the minima, with closed shells kept unpolarised. Lower electronic states were searched for at both minima's structures, and not at the other points. The points take a looser SCF tolerance than the default, which moved a test's energy by under 0.2 meV. Where the carrier leaves its orbital on the defect, the difference of the two curves is extended as a straight line. Levels have Kumagai and Oba's correction (Phys. Rev. B 89, 195205), and count from that method's own band edges. The ions beyond the cell are added, as a second vibration that a point charge displaces, to the relaxation energies, Huang–Rhys factors, light, barriers and cross-sections. Cross-sections follow Alkauskas, Yan and Van de Walle (Phys. Rev. B 90, 075202), on each method's anharmonic curves. All take HSE06's electron–phonon coupling with the bands within 26 meV of the edge, uncorrected for the cell's charge, and a point charge's Sommerfeld factor at HSE06's harmonic mean mass. That analysis is by our own code. There is no spin–orbit coupling, dispersion term, vibrational entropy or narrowing of the gap by vibrations.", "lab_check": {"result": "This kind missed most of the marks that were set before it was compared with measurements. Only its levels passed. The figures are HSE06's, mostly for Si, Ge and GaN, and no gate oxide or silicon nitride was checked.", "levels": "Passed in HSE06 and DD-r²SCAN, and missed in the other two. 55 of 57 were found, and missed by 0.13 eV on average (10% of the gap), and by up to 0.67. DD-r²SCAN's missed by 0.13, HISS's by 0.18 and r²SCAN's by 0.28. Differences within a host missed by 0.14 eV, which is 90% of their mean size, though those over 0.2 eV had the right sign in 93% of pairs. The only three in oxides (Ga₂O₃ and ZnO) were all about 0.4 eV too shallow (34 to 71% of their depth). HSE06's gaps of GaN and AlN are 8% too narrow, and the other hybrids' 5 to 16% too wide. Oxides' gaps may be further off.", "relaxation_energies": "Missed. 20 were too large by 0.17 eV on average (53% of the measured mean), as an offset and not a factor, and the other hybrids' were larger still. In GaN about 0.07 eV of that comes from how the measured ones are defined. Changes within a host were good to 28%, and those over 0.1 eV had the right sign in 96% of pairs. Ten phonon energies were 37% too low, largely as they leave out the ions beyond the cell.", "light": "Missed. All 16 energies were too low, by 0.45 eV on average (17%; DD-r²SCAN's missed by 12% and HISS's by 11%) and by up to 1.3 in ZnO, though changes over 0.2 eV within a host all had the right sign. Ten widths in GaN were within 11% on average, but their order was unreliable.", "cross_sections": "Missed badly. 30 of 44 got a value. The 16 that release under three times their relaxation energy were off by a median factor of 10, and by up to 10⁵. The other 14 were off by a median factor of about 6,000, and by up to 10¹⁰ or more, nearly all too low, as were all 7 at attractive centres.", "barriers": "Missed. The cross-sections' own had a value for only 11, which missed by 0.02 eV on average, or as much as their size. Of the 16 classical barriers on the curves, 8 were under 0.1 eV, and the rest were 0.12 to 2.3 eV. So a high barrier or a small cross-section here doesn't show that the real capture is slow."}, "known_error": "A random sample, of 69 levels of 25 defects, was repeated in HSE06 in a cell about twice as large, at one k-point. In gaps over 2 eV the levels moved by 0.3% of the gap on average, the relaxation energies by 1.5% of their mean and the barriers by 5% of theirs. In narrower gaps those were 1.3%, 7% and 27%, the last mostly in a few cases. Cross-sections typically moved under twofold, but at worst by over 10⁵ (in Ge). By the later, fuller set of those repeats, about one in nine distances between the minima, and one in seven Huang–Rhys factors, moved by 10% or more. Searching 26 crossings in all coordinates changed their barriers by about 20% of their mean, and lowered 5 by over 0.1 eV. In a small cell, VASP's HSE06 repeated 172 sums of the two relaxation energies to 0.3% of their mean in the wider gaps, and to 0.5% in the narrower. In one more it ended in another electronic state, and was 55% higher. A barrier that rests on an extended curve is rough. Searching 47 defects again, with three times the random moves, found a state that was over 0.1 eV lower at 5 of their 154 stable charges (3%), all in oxides.", "definitions": "Q is the mass-weighted distance along the straight line from the higher charge's minimum (x = 0) to the lower's (x = 1). A charge's relaxation energy is its energy at the other's structure above its own minimum. Its phonon energy is from the cell's curvature along Q about that minimum, and its Huang–Rhys factor counts the phonons in its relaxation. A barrier on the curves is the least classical energy at which the two states meet, with the carrier at its band's edge. Tunnelling or a crossing off the line can make a real activation energy far lower, and a repulsive centre's field adds to it. Marcus's is (released − λ)²/4λ, for the mean relaxation energy λ, where the two are within twofold. A capture is inverted if it releases more than the final charge's relaxation energy. Light's energies are vertical ones, between the level and that band's edge. They're given where they lie in the gap and both charges keep the carrier on the defect, and don't show that it glows. A width is at half height, for a Gaussian. It takes one vibration along the line for all those in the cell, and so is narrower than they would give wherever soft and stiff ones both take part. A cross-section is for direct capture by many phonons alone, into one final structure, and is the coefficient over √(3kT/m), with the density-of-states mass. It leaves out capture through excited or hydrogen-like states, other vibrations, Auger capture and light, so a real one can be far larger. The carrier is taken to be in its band, though many oxides trap holes by themselves. A host's atom between the sites, with an empty site beside it, has sometimes just swung aside by about 1 Å, with its bonds whole. A small v is a vacancy.", "notes_with_values_in_HSE06_unless_they_name_another_method": ["Some of these results are doubtful; see the notes after them."], "band_gap_eV": {"HSE06": 5.77, "DD-r²SCAN": 6.95, "HISS": 6.62, "r²SCAN": 4.99}, "distance_between_the_minima_u½Å": {"HSE06": 5.72, "DD-r²SCAN": 5.79, "HISS": 5.79, "r²SCAN": 5.73}, "longest_move_of_an_atom_Å": {"HSE06": 0.76, "DD-r²SCAN": 0.78, "HISS": 0.79, "r²SCAN": 0.76}, "part_of_each_relaxation_energy_from_ions_beyond_the_cell_eV": 0.21, "states": [{"charge": -2, "net_spin_μB": 1, "structure_in_HSE06": "One Nb lies 0.44 Å from a 4-fold site of Si, with 5 N at 2.00 to 2.59 Å.", "relaxation_energy_eV": {"HSE06": 1.95, "DD-r²SCAN": 2.09, "HISS": 2.21, "r²SCAN": 1.84}, "phonon_energy_meV": {"HSE06": 50, "DD-r²SCAN": 53, "HISS": 53, "r²SCAN": 50}, "Huang_Rhys_factor": {"HSE06": 37.0, "DD-r²SCAN": 37.0, "HISS": 39.0, "r²SCAN": 35.0}}, {"charge": -3, "net_spin_μB": 0, "structure_in_HSE06": "One Nb lies 0.58 Å from a 4-fold site of Si, with 5 N at 2.00 to 2.60 Å and 1 Si at 2.56 Å. Of the host's other atoms, these have drawn together: Si–Si from 3.00 to 2.47 Å. Of the host's other atoms, these have drawn apart: N–Si from 1.73 to 2.52 Å.", "relaxation_energy_eV": {"HSE06": 0.95, "DD-r²SCAN": 1.02, "HISS": 0.96, "r²SCAN": 0.94}, "phonon_energy_meV": {"HSE06": 41, "DD-r²SCAN": 42, "HISS": 43, "r²SCAN": 40}, "Huang_Rhys_factor": {"HSE06": 20.0, "DD-r²SCAN": 21.0, "HISS": 19.0, "r²SCAN": 20.0}}], "electron_capture": {"reaction": "Nb_Si(-2) + e⁻ → Nb_Si(-3)", "centre": "repulsive", "energy_released_eV": {"HSE06": 0.04, "DD-r²SCAN": 0.47, "HISS": 0.07, "r²SCAN": -0.06}, "Marcus's_barrier_eV": {"r²SCAN": 0.38}, "absorbed_light_that_frees_the_carrier_eV": {"HSE06": 1.99, "DD-r²SCAN": 2.56, "HISS": 2.28, "r²SCAN": 1.78}, "doubts_on_the_cross_section": "A point charge overstates the repulsion of so heavy or weakly screened a carrier.", "direct_multiphonon_cross_section_at_300_K_cm²": {"HSE06": "under 1e-24", "DD-r²SCAN": "under 1e-24", "HISS": "under 1e-24", "r²SCAN": "under 1e-24"}, "in_HSE06": {"coupling_eV_per_u½Å": 0.0057, "coupling_taken_at": "Nb_Si(-3)", "Sommerfeld_factor_at_300_K": 1.1e-05}}, "hole_capture": {"reaction": "Nb_Si(-3) + h⁺ → Nb_Si(-2)", "centre": "attractive", "energy_released_eV": {"HSE06": 5.72, "DD-r²SCAN": 6.48, "HISS": 6.55, "r²SCAN": 5.05}, "barrier_rests_on_an_extended_curve_in": "HISS", "barrier_on_the_curves_eV": {"HSE06": "over 2.5", "DD-r²SCAN": "over 2.5", "HISS": "over 2.5", "r²SCAN": "over 2.5"}, "Marcus's_barrier_eV": {"r²SCAN": 2.4}, "emitted_light_eV": {"HSE06": 3.77, "DD-r²SCAN": 4.39, "HISS": 4.35, "r²SCAN": 3.21}, "its_width_at_0_K_eV": {"HSE06": 0.45, "DD-r²SCAN": 0.45, "r²SCAN": 0.44}, "doubts_on_the_cross_section": "An attractive centre often captures much faster through its hydrogen-like states.", "direct_multiphonon_cross_section_at_300_K_cm²": {"HSE06": "under 1e-24", "DD-r²SCAN": "under 1e-24", "HISS": "under 1e-24", "r²SCAN": "under 1e-24"}, "in_HSE06": {"coupling_eV_per_u½Å": 0.048, "coupling_taken_at": "Nb_Si(-2)", "Sommerfeld_factor_at_300_K": 62.0}}, "agreement_between_methods": {"the_level_lies": {"in the gap's upper half": "HSE06, DD-r²SCAN and HISS", "outside the gap": "r²SCAN"}, "the_lower_barrier_on_the_curves_is": {"the electron's": "HSE06, DD-r²SCAN, HISS and r²SCAN"}, "the_electron's_capture_is": {"not inverted": "HSE06, DD-r²SCAN, HISS and r²SCAN"}, "the_hole's_capture_is": {"inverted": "HSE06, DD-r²SCAN, HISS and r²SCAN"}, "range_of_λ_among_the_hybrids_as_percent_of_its_mean": 9}, "atoms_in_HSE06": {"orbital_that_takes_the_carrier": "By Löwdin's projections at x = 0.43 and one k-point, which can make like atoms differ, it has 59% on Nb1 (mostly d), 10% on Si2 (mostly p) and 5% on N2 (mostly p), and 2% on the half of the atoms that is furthest from the defect.", "bonds_and_near_distances_that_change_most_Å_from_-2_to_-3": ["N5–Si2 1.747 → 2.517", "Si2–Si1 2.925 → 2.469", "N4–Nb1 2.180 → 2.284", "N5–Si4 1.739 → 1.666", "N5–Si3 1.735 → 1.662", "N2–Si1 1.661 → 1.726"], "columns": "atom | place at x = 0, in Å from the defect's middle | move to x = 1, in Å | moments at x = 0 and 1, in μB | Bader charges likewise", "nearest_atoms": ["Nb1 | 0.00 0.00 0.00 | 0.09 0.05 -0.24 | 0.76 0.00 | 1.61 1.64", "N1 | 1.31 -1.51 -0.01 | -0.02 -0.01 0.07 | 0.01 0.00 | -2.25 -2.23", "N2 | -0.50 0.76 -1.80 | -0.54 -0.04 0.01 | 0.04 0.00 | -2.29 -2.21", "N3 | -0.52 0.76 1.80 | 0.19 -0.02 -0.15 | 0.04 0.00 | -2.29 -2.26", "N4 | -1.74 -1.31 0.00 | 0.05 -0.06 -0.03 | 0.03 0.00 | -2.26 -2.27", "Si1 | -0.50 2.36 -1.36 | -0.07 -0.03 -0.05 | -0.01 0.00 | 3.06 2.96", "Si2 | 2.41 2.03 -1.45 | -0.62 -0.42 0.10 | 0.01 0.00 | 3.18 2.20", "N5 | 3.85 3.01 -1.45 | -0.01 0.05 0.02 | 0.00 0.00 | -2.40 -2.30", "Si3 | 4.66 3.53 0.00 | -0.03 -0.01 -0.04 | 0.00 0.00 | 3.19 3.18", "Si4 | 4.65 3.52 -2.91 | -0.03 -0.01 0.07 | 0.00 0.00 | 3.19 3.17"]}, "curves_in_HSE06": {"columns": "x | Q in u½Å | the cell's energy in eV above its own minimum, of Nb_Si(-2) | of Nb_Si(-3). Brackets mark a point that the curve leaves out, as one charge's electrons are changing their state there or before it, and a dash one that wasn't obtained.", "points": ["-0.41 | -2.36 | 2.651 | 3.501", "-0.32 | -1.84 | 1.441 | 2.288", "-0.23 | -1.29 | 0.632 | 1.468", "-0.14 | -0.81 | 0.221 | 1.036", "0.00 | 0.00 | 0.000 | 0.743", "0.14 | 0.82 | 0.159 | 0.743", "0.29 | 1.63 | 0.514 | 0.805", "0.43 | 2.45 | 0.895 | 0.773", "0.57 | 3.27 | 1.195 | 0.606", "0.71 | 4.08 | 1.400 | 0.351", "0.86 | 4.90 | 1.515 | 0.109", "1.17 | 6.69 | 2.409 | 0.224", "1.27 | 7.27 | 3.101 | 0.630", "1.39 | 7.94 | 4.253 | 1.433", "1.50 | 8.58 | 5.810 | 2.638"]}, "host_crystal": {"primitive_cell_Å": ["0.0000 0.0000 -2.9061", "3.8027 -6.5865 0.0000", "-7.6055 0.0000 0.0000"], "supercell_matrix": [[0, 2, 1], [0, 1, -1], [-4, -1, 0]], "nearest_image_Å": 13.2, "means_over_directions_in_r²SCAN": {"optical_permittivity": 4.02, "static_permittivity": 7.75, "mean_longitudinal_optical_phonon_meV": 130}, "masses_of_one_band_and_valley_in_HSE06": {"electron": {"density_of_states": 0.71, "harmonic_mean": 0.47}, "hole": {"density_of_states": 1.0, "harmonic_mean": 0.96}}}, "notes_on_the_results": {"notes_with_values_in_HSE06_unless_they_name_another_method": ["Nb_Si(-3) is never the lowest charge (a negative U), by at least 0.16 eV: -2 and -4 are equal at 5.57 eV from the valence band's edge.", "In HSE06 and r²SCAN an atom moves by over 0.6 Å, so one straight vibration describes the change only roughly.", "In DD-r²SCAN and HISS a curve has a hump between the minima, so the straight line is a poor path, and its barriers, phonon energies and cross-sections may be far off.", "In HISS the carrier changes its orbital on the defect between the minima. The curves keep to one orbital, so barriers beyond that change are less sure.", "In r²SCAN the level lies outside the gap, so one of the two charges would give up its carrier to a band."]}, "run_times": ["HSE06 relaxation and search for lower electronic states in our DFT code, 3 runs (168 atoms): 25 to 41 s each on one H200.", "HSE06 in our DFT code: both charges' relaxations, the points of both curves, and the searches for lower electronic states (168 atoms): 220 s on one H200.", "HSE06 relaxation of the perfect supercell, and band edges in the primitive cell, in our DFT code (168 atoms): 27 s on one H200.", "HSE06 electron–phonon couplings with the band edges in our DFT code (168 atoms): 96 s on one H200.", "DD-r²SCAN in our DFT code: both charges' relaxations, the points of both curves, and the searches for lower electronic states (168 atoms): 307 s on one H200.", "DD-r²SCAN relaxation of the perfect supercell, and band edges in the primitive cell, in our DFT code (168 atoms): 17 s on one H200.", "HISS in our DFT code: both charges' relaxations, the points of both curves, and the searches for lower electronic states (168 atoms): 251 s on one H200.", "HISS relaxation of the perfect supercell, and band edges in the primitive cell, in our DFT code (168 atoms): 37 s on one H200.", "r²SCAN in our DFT code: both charges' relaxations, the points of both curves, and the searches for lower electronic states (168 atoms): 666 s on 32 vCPUs (AMD EPYC).", "r²SCAN relaxation of the perfect supercell, and band edges in the primitive cell, in our DFT code (168 atoms): 12 s on 32 vCPUs (AMD EPYC)."]}